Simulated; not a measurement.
{"property": "hyperfine couplings of a paramagnetic defect, as ESR and ENDOR would see them", "host": "α-Al₂O₃", "formula": "Al2O3", "defect": "C on a site of O next to Ga on a site of Al", "symbol": "C_O–Ga_Al", "charge": 0, "spin_S": "1", "method": "Every coupling is calculated by DFT, and not measured, in the plane-wave PAW program VASP 6.6.1 (a patched build), with the tensors as in Szász, Hornos, Marsman and Gali (Phys. Rev. B 88, 075202). Each is under its method's name: the screened hybrid HSE06; DD-PBE0, an unscreened hybrid with a share of 1/ε∞ = 0.322 of exact exchange (with ε∞ from r²SCAN in our DFT code); the meta-GGA r²SCAN; or the GGA PBEsol. With less exact exchange a trapped carrier tends to spread further. The cell has 190 sites, on r²SCAN's lattice from our DFT code, with the Γ point alone, a cutoff of 405 eV and the PAW files Al_GW, C, Ga_d_GW and O. The starting structure and the spin came from an earlier search over sites, shapes and spins, in r²SCAN and HSE06 in our DFT code. HSE06 relaxed it at that spin, aiming at forces under 0.05 eV/Å. Each method was then made self-consistent at that one structure and spin, from HSE06's orbitals. The contact term includes VASP's perturbative term for the core's polarisation at C and O, which VASP finds with a GGA's potential in every method. It leaves out the frozen core's polarisation at Al and Ga. The calculation is scalar-relativistic, with no spin–orbit coupling, and so has no g shift and no orbital term. It has no vibrations either. Nuclear spins, moments and abundances are from EasySpin's table, after Stone (IAEA INDC(NDS)-0658 and 0650).", "lab_check": "For nuclei other than transition-metal guests' own, the method passed its check against 73 measured couplings of 45 centres: HSE06's median error in a coupling's size was 7%, with 65 within 30%. DD-PBE0's was 7%, r²SCAN's 10% and PBEsol's 19%. HSE06's median error in 16 measured quadrupole couplings' sizes was 8%, and 58 of 71 centres had the point group of their source's model. Signs weren't checked, and many of the measured values were read from abstracts or from others' tables. Another 8 measured centres have no finished calculation.", "known_error": "In tests in HSE06 on a few centres, the largest coupling of the atom with the most spin changed by up to 7% in a cell twice as large (5 centres, in SiC, AlN, Si₃N₄ and HfO₂), by up to 3% with a higher cutoff and finer grids (9 centres), and by under 1% when relaxed further (10). In the first two of those tests, weaker couplings changed by up to 11% and 6%. All of those were at the Γ point. For five more centres in smaller cells of InGaZnO₄, In₂O₃ and ZnO, three of them at a mean-value point, the higher cutoff and finer grids changed none by over 4%. In narrower gaps the spin reaches further, and the errors are larger: for Se⁺ in Si, in PBEsol, 512 sites on a mesh changed the nearest Si's coupling by about 20%, and a weaker one by over a factor of two. Each PAW file was tested on a few small radicals or free ions, against all-electron X2C in PySCF in the same functional, with the coupling's operator by our own code. Each isotope below has VASP's error in a for the worst test with s-like spin, and for the worst with pure p or d spin, whose a comes from polarisation alone, where there was such a test. Those errors are percentages of the all-electron HSE06 value, and a positive one lies on the side away from zero. With p or d spin, much of r²SCAN's and PBEsol's difference from HSE06 in a is this error in the core's treatment, so b and the atoms' spins compare the functionals more fairly. The field gradients weren't tested in that way. Quadrupole couplings of B, Zn, Ga, Ge and In may be somewhat off. Searching 61 defects again, with three times the random moves, found a lower state at 7 of their 183 stable charges (4%).", "definitions": "Couplings are for H = S·A·I, with the state's whole spin S, and include the sign of the isotope's magnetic moment. The isotropic part a is the contact term. The axial part b is half of the dipolar principal value of largest size, so an axial tensor has a + 2b along its axis and a − b across it. At g = 2, 28.0 MHz splits a line by 1 mT. Vzz is the electric field gradient's principal value of largest size, and η is |Vxx − Vyy|/|Vzz|. In the methods other than HSE06, b and Vzz are from the principal values whose axes lie nearest to HSE06's. An atom's spin is the net spin, in electrons, of all the space that is nearer to it than to any other atom, so a vacancy's is shared among its neighbours. The parts by angular momentum are those within its PAW sphere, which misses much of a diffuse orbital and can take in some of a neighbour's. Places are in Å from the defect's middle. They and the axes are in the Cartesian frame of the primitive cell below. A small v is a vacancy.", "notes": ["Another state, with S = 0, was relaxed too, and in HSE06 lies 0.17 eV above this one.", "The quadrupole coupling of Al may be somewhat too small, through its PAW file."], "structure_in_HSE06": {"in_words": "One C lies on a 4-fold site of O, with 1 Ga at 1.90 Å and 3 Al at 1.94 to 2.13 Å. One Ga lies on a 6-fold site of Al, with 1 C at 1.90 Å and 5 O at 1.90 to 2.11 Å. Those two atoms are 1.90 Å apart.", "atoms_as_element_x_y_z_spin": ["C -0.42 0.74 0.42 1.43", "Ga 0.42 -0.74 -0.42 0.03", "O 2.13 -0.82 0.41 0.01", "O -0.60 -2.14 0.41 0.03", "Al -2.13 0.72 1.35 0.04", "O 1.14 -1.96 -1.80 0.00", "Al 0.31 2.11 1.80 0.06", "O -1.12 -0.72 -1.84 0.03", "O 1.14 0.62 -1.88 0.00", "Al 0.43 2.07 -1.00 0.07", "O -0.36 3.33 0.42 0.05", "O 1.81 2.06 0.39 0.06"]}, "spin_on_all_atoms_by_element": {"HSE06": {"Al": 0.17, "C": 1.43, "Ga": 0.03, "O": 0.38}, "DD-PBE0": {"Al": 0.17, "C": 1.44, "Ga": 0.02, "O": 0.36}, "r²SCAN": {"Al": 0.16, "C": 1.42, "Ga": 0.02, "O": 0.4}, "PBEsol": {"Al": 0.18, "C": 1.34, "Ga": 0.03, "O": 0.46}}, "isotopes": {"¹³C": {"I": "1/2", "γ/2π_MHz/T": 10.708, "natural_abundance_percent": 1.07, "tests_on_radicals": {"with s-like spin": {"all_electron_a_in_HSE06_MHz": 288, "VASP's_error_percent": {"HSE06": 1, "r²SCAN": 9, "PBEsol": 5}}, "with pure p spin": {"all_electron_a_in_HSE06_MHz": 83.2, "VASP's_error_percent": {"HSE06": 5, "r²SCAN": 40, "PBEsol": 19}}, "VASP's_error_in_b_in_HSE06_percent": 3}}, "⁶⁹Ga": {"I": "3/2", "γ/2π_MHz/T": 10.248, "Q_barn": 0.171, "natural_abundance_percent": 60.108, "tests_on_radicals": {"with s-like spin": {"all_electron_a_in_HSE06_MHz": 1783, "VASP's_error_percent": {"HSE06": -1, "r²SCAN": -3, "PBEsol": 0}}, "with pure p spin": {"all_electron_a_in_HSE06_MHz": -310, "VASP's_error_percent": {"HSE06": 22, "r²SCAN": 31, "PBEsol": 5}}, "VASP's_error_in_b_in_HSE06_percent": -2}}, "²⁷Al": {"I": "5/2", "γ/2π_MHz/T": 11.103, "Q_barn": 0.1466, "natural_abundance_percent": 100.0, "tests_on_radicals": {"with s-like spin": {"all_electron_a_in_HSE06_MHz": 640, "VASP's_error_percent": {"HSE06": -1, "r²SCAN": -5, "PBEsol": 0}}, "with pure p spin": {"all_electron_a_in_HSE06_MHz": -118, "VASP's_error_percent": {"HSE06": 4, "r²SCAN": 11, "PBEsol": -4}}, "VASP's_error_in_b_in_HSE06_percent": 0}}, "¹⁷O": {"I": "5/2", "γ/2π_MHz/T": -5.774, "Q_barn": -0.0256, "natural_abundance_percent": 0.038, "tests_on_radicals": {"with s-like spin": {"all_electron_a_in_HSE06_MHz": -275, "VASP's_error_percent": {"HSE06": 3, "r²SCAN": 15, "PBEsol": 6}}, "with pure p spin": {"all_electron_a_in_HSE06_MHz": -58.8, "VASP's_error_percent": {"HSE06": 5, "r²SCAN": 69, "PBEsol": 19}}, "VASP's_error_in_b_in_HSE06_percent": 2}}}, "about_the_shells": "No symmetry was imposed on the runs. The approximate point group has those of the crystal's operations that keep the nearby atoms within 0.07 Å (0.2 Å in a flexible network, if its bonds match), and the main spins and their couplings within 15%, in HSE06 or on a mesh if one was run. Spins and tensors are averaged over it, since the supercell and its k-point often have less symmetry than the defect. Where they split like nuclei by more than that, the group found is too low. A shell is the nuclei of one element that lie about as far from the defect's middle and whose principal values match within about 5% of the largest, by symmetry or by chance. Its values are their mean, and its place, neighbours and axis are those of one of them. Only the defect's own atoms, those with the most spin and the most strongly coupled are given, and none that lies nearly as close to the defect's image in the next cell. The values are for one frozen structure, whose spin can be gathered on fewer atoms than ESR finds. A real centre that hops or tunnels between like distortions shows their average, and one on another of the host's sites may differ.", "approximate_point_group": "C1", "shells": [{"nucleus": "¹³C", "count": 1, "role": "the defect's own and the one with the most spin in HSE06", "place_Å": "-0.42 0.74 0.42", "neighbours": "1 Ga at 1.90 Å and 3 Al at 1.94 to 2.13 Å", "spin_on_each_atom": {"HSE06": 1.425, "DD-PBE0": 1.443, "r²SCAN": 1.418, "PBEsol": 1.337}, "spin_in_its_sphere_in_HSE06": {"s": 0.033, "p": 0.759}, "isotropic_a_MHz": {"r²SCAN": 79.3, "PBEsol": 30.8}, "core's_part_of_a_in_HSE06_MHz": -78.5, "axial_b_MHz": {"HSE06": -34.8, "DD-PBE0": -35.1, "r²SCAN": -35.1, "PBEsol": -32.1}, "principal_values_in_HSE06_MHz": [63.3, 55.1, -45.3], "axis_of_b_in_HSE06": "-0.60 0.49 0.63"}, {"nucleus": "⁶⁹Ga", "count": 1, "role": "the defect's own", "place_Å": "0.42 -0.74 -0.42", "from_the_nearest_atom_with_the_most_spin_Å": 1.9, "neighbours": "1 C at 1.90 Å and 5 O at 1.90 to 2.11 Å", "spin_on_each_atom": {"HSE06": 0.025, "DD-PBE0": 0.025, "r²SCAN": 0.02, "PBEsol": 0.027}, "spin_in_its_sphere_in_HSE06": {"s": -0.004, "p": 0.004, "d": 0.02}, "isotropic_a_MHz": {"HSE06": -42.2, "DD-PBE0": -44.9, "r²SCAN": -59.8, "PBEsol": -44.2}, "axial_b_MHz": {"HSE06": 6.43, "DD-PBE0": 6.42, "r²SCAN": 6.01, "PBEsol": 6.36}, "principal_values_in_HSE06_MHz": [-51.1, -46.1, -29.3], "axis_of_b_in_HSE06": "-0.52 0.44 0.73", "quadrupole_coupling_eQVzz/h_MHz": {"HSE06": -45.4, "DD-PBE0": -46.2, "r²SCAN": -45.0, "PBEsol": -43.4}, "η_in_HSE06": 0.31}, {"nucleus": "²⁷Al", "count": 1, "place_Å": "0.31 2.11 1.80", "from_the_nearest_atom_with_the_most_spin_Å": 2.08, "neighbours": "5 O at 1.83 to 2.06 Å and 1 C at 2.08 Å", "spin_on_each_atom": {"HSE06": 0.058, "DD-PBE0": 0.059, "r²SCAN": 0.055, "PBEsol": 0.058}, "spin_in_its_sphere_in_HSE06": {"s": 0.008, "p": 0.019, "d": 0.013}, "isotropic_a_MHz": {"HSE06": 33.1, "DD-PBE0": 33.2, "r²SCAN": 31.5, "PBEsol": 35.7}, "axial_b_MHz": {"HSE06": 6.01, "DD-PBE0": 6.07, "r²SCAN": 5.74, "PBEsol": 5.68}, "principal_values_in_HSE06_MHz": [45.1, 27.2, 27.0], "axis_of_b_in_HSE06": "0.29 0.70 0.65", "quadrupole_coupling_eQVzz/h_MHz": {"HSE06": -4.36, "DD-PBE0": -4.34, "r²SCAN": -4.33, "PBEsol": -4.58}, "η_in_HSE06": 0.84}, {"nucleus": "²⁷Al", "count": 1, "place_Å": "0.43 2.07 -1.00", "from_the_nearest_atom_with_the_most_spin_Å": 2.13, "neighbours": "5 O at 1.82 to 2.05 Å and 1 C at 2.13 Å", "spin_on_each_atom": {"HSE06": 0.066, "DD-PBE0": 0.067, "r²SCAN": 0.062, "PBEsol": 0.064}, "spin_in_its_sphere_in_HSE06": {"s": 0.008, "p": 0.021, "d": 0.015}, "isotropic_a_MHz": {"HSE06": 31.9, "DD-PBE0": 32.1, "r²SCAN": 30.3, "PBEsol": 34.8}, "axial_b_MHz": {"HSE06": 6.37, "DD-PBE0": 6.46, "r²SCAN": 6.07, "PBEsol": 5.96}, "principal_values_in_HSE06_MHz": [44.6, 25.5, 25.4], "axis_of_b_in_HSE06": "-0.45 -0.61 0.65", "quadrupole_coupling_eQVzz/h_MHz": {"HSE06": 3.38, "DD-PBE0": 3.4, "r²SCAN": 3.25, "PBEsol": 3.31}, "η_in_HSE06": 0.82}, {"nucleus": "¹⁷O", "count": 1, "place_Å": "1.81 2.06 0.39", "from_the_nearest_atom_with_the_most_spin_Å": 2.6, "neighbours": "4 Al at 1.86 to 2.06 Å", "spin_on_each_atom": {"HSE06": 0.062, "DD-PBE0": 0.06, "r²SCAN": 0.064, "PBEsol": 0.069}, "spin_in_its_sphere_in_HSE06": {"s": 0.004, "p": 0.05}, "isotropic_a_MHz": {"HSE06": -16.0, "DD-PBE0": -16.6, "r²SCAN": -17.2, "PBEsol": -13.6}, "core's_part_of_a_in_HSE06_MHz": 4.02, "axial_b_MHz": {"HSE06": -5.26, "DD-PBE0": -5.17, "r²SCAN": -5.5, "PBEsol": -5.53}, "principal_values_in_HSE06_MHz": [-26.5, -10.9, -10.5], "axis_of_b_in_HSE06": "0.89 0.46 0.02", "quadrupole_coupling_eQVzz/h_MHz": {"HSE06": 2.51, "DD-PBE0": 2.51, "r²SCAN": 2.41, "PBEsol": 2.38}, "η_in_HSE06": 0.28}, {"nucleus": "¹⁷O", "count": 1, "place_Å": "-0.36 3.33 0.42", "from_the_nearest_atom_with_the_most_spin_Å": 2.59, "neighbours": "4 Al at 1.85 to 2.05 Å", "spin_on_each_atom": {"HSE06": 0.052, "DD-PBE0": 0.05, "r²SCAN": 0.053, "PBEsol": 0.058}, "spin_in_its_sphere_in_HSE06": {"s": 0.003, "p": 0.041}, "isotropic_a_MHz": {"HSE06": -12.9, "DD-PBE0": -13.3, "r²SCAN": -13.8, "PBEsol": -10.9}, "core's_part_of_a_in_HSE06_MHz": 3.37, "axial_b_MHz": {"HSE06": -4.5, "DD-PBE0": -4.4, "r²SCAN": -4.73, "PBEsol": -4.76}, "principal_values_in_HSE06_MHz": [-21.9, -8.58, -8.2], "axis_of_b_in_HSE06": "-0.07 1.00 0.01", "quadrupole_coupling_eQVzz/h_MHz": {"HSE06": 2.31, "DD-PBE0": 2.3, "r²SCAN": 2.21, "PBEsol": 2.17}, "η_in_HSE06": 0.42}, {"nucleus": "¹⁷O", "count": 2, "place_Å": "-1.27 2.17 -1.75", "from_the_nearest_atom_with_the_most_spin_Å": 2.73, "neighbours": "4 Al at 1.86 to 1.99 Å", "spin_on_each_atom": {"HSE06": 0.042, "DD-PBE0": 0.04, "r²SCAN": 0.043, "PBEsol": 0.048}, "spin_in_its_sphere_in_HSE06": {"s": 0.003, "p": 0.029}, "isotropic_a_MHz": {"HSE06": -12.1, "DD-PBE0": -12.3, "r²SCAN": -13.1, "PBEsol": -11.1}, "core's_part_of_a_in_HSE06_MHz": 2.42, "axial_b_MHz": {"HSE06": -3.39, "DD-PBE0": -3.33, "r²SCAN": -3.6, "PBEsol": -3.72}, "principal_values_in_HSE06_MHz": [-18.8, -8.72, -8.6], "axis_of_b_in_HSE06": "0.31 -0.56 0.76", "quadrupole_coupling_eQVzz/h_MHz": {"HSE06": 2.26, "DD-PBE0": 2.26, "r²SCAN": 2.14, "PBEsol": 2.1}, "η_in_HSE06": 0.47}, {"nucleus": "²⁷Al", "count": 1, "place_Å": "-2.13 0.72 1.35", "from_the_nearest_atom_with_the_most_spin_Å": 1.94, "neighbours": "5 O at 1.85 to 1.99 Å and 1 C at 1.94 Å", "spin_on_each_atom": {"HSE06": 0.037, "DD-PBE0": 0.037, "r²SCAN": 0.031, "PBEsol": 0.036}, "spin_in_its_sphere_in_HSE06": {"s": 0.002, "p": 0.01, "d": 0.011}, "isotropic_a_MHz": {"HSE06": 8.95, "DD-PBE0": 9.55, "r²SCAN": 3.34, "PBEsol": 7.86}, "axial_b_MHz": {"HSE06": 4.18, "DD-PBE0": 4.25, "r²SCAN": 3.77, "PBEsol": 3.87}, "principal_values_in_HSE06_MHz": [17.3, 5.11, 4.44], "axis_of_b_in_HSE06": "0.79 -0.11 -0.60", "quadrupole_coupling_eQVzz/h_MHz": {"HSE06": -9.4, "DD-PBE0": -9.4, "r²SCAN": -9.44, "PBEsol": -9.55}, "η_in_HSE06": 0.32}], "zero_field_splitting": {"about": "It's for H = D(Sz² − S(S+1)/3) + E(Sx² − Sy²), and has only the electrons' magnetic dipole interaction, in one spin-polarised determinant. That leaves out spin–orbit coupling, which matters beside heavier atoms, or where two spins share one atom or a diatomic. It isn't corrected for spin contamination, which can change it by tens of per cent. A D or an E under about 150 MHz can be wholly the supercell's, and where E is near D/3, D's sign means little. Unless symmetry makes it zero, a small E beside a large D is rough, and is given only as a bound. It missed its check against 8 measured centres in diamond, SiC and h-BN: HSE06's median error in D's size was 42%, with 6 too large, and PBEsol's was 23%.", "D_MHz": {"HSE06": 21035, "DD-PBE0": 21545, "r²SCAN": 21835, "PBEsol": 18127}, "size_of_E_MHz": {"HSE06": "under 300", "DD-PBE0": "under 300", "r²SCAN": "under 340", "PBEsol": "under 280"}, "axis_in_HSE06": "-0.60 0.50 0.62"}, "agreement_between_methods": {"about": "Each is against HSE06. The overlap is 1 − Σ|s − s′|/Σ(|s| + |s′|) over all atoms, and is 1 where their spins are the same. The counts and the mean are over the shells above that have a principal value of 5 MHz or more in HSE06, and the mean is of the changes' sizes, in the principal value whose axis lies nearest to that of HSE06's largest.", "DD-PBE0": {"overlap_of_the_atoms'_spins": 0.99, "shells_with_the_same_sign_of_a": "8 of 8", "same_strongest_shell": true, "mean_change_in_the_largest_principal_value_percent": 2}, "r²SCAN": {"overlap_of_the_atoms'_spins": 0.99, "shells_with_the_same_sign_of_a": "8 of 8", "same_strongest_shell": true, "mean_change_in_the_largest_principal_value_percent": 24}, "PBEsol": {"overlap_of_the_atoms'_spins": 0.95, "shells_with_the_same_sign_of_a": "8 of 8", "same_strongest_shell": true, "mean_change_in_the_largest_principal_value_percent": 6}}, "host_crystal": {"space_group": "R-3c", "primitive_cell_Å": ["-4.7596 0.0000 0.0000", "2.3798 -4.1219 0.0000", "-2.3798 1.3740 4.3321"], "supercell_matrix": [[-2, -3, -1], [0, 2, -1], [3, 0, -1]], "nearest_image_Å": 12.7}, "run_times": ["a rough start in PBEsol or PBEsol+U, an HSE06 relaxation, and the couplings in HSE06 and then in the three other methods, in VASP (190 atoms): 4,799 s on 16 vCPUs (AMD EPYC).", "a rough start in PBEsol or PBEsol+U and an HSE06 relaxation of the other state, in VASP (190 atoms): 2,302 s on 16 vCPUs (AMD EPYC)."]}